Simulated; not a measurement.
{"formula": "Fr2AgMoCl6", "space_group": "Fm-3m", "property": "magnetic ground state among collinear orders", "method": {"name": "r²SCAN+U+rVV10 (U = 2.7 eV on Mo)", "program": "dft", "known_error": "On oxides and halides with a U in our tests, it told rightly whether a magnet has a net moment or is an antiferromagnet in 158 of 184, missed measured ordered moments by 0.3 μB on average, and gave an order to 10 of 11 that really have none."}, "notes": ["The moments are spins alone, and a site's is that within a sphere whose radius is about 0.4 of its atom's shortest bond. That holds only a third to three quarters of a 4d or 5d ion's spin.", "The values with spin–orbit coupling rest on a further run, with no atom moved and the spins started along c. All the others leave it out.", "Nearly all the compounds of Fr from which the hull is built are copies of like elements' compounds, so a missing competing phase is likelier than usual."], "caution": "Some of these results are doubtful; see the notes after them.", "structure": {"cell": {"a": 10.392}, "sites": [["Fr", "8c", 0.25, 0.25, 0.25], ["Ag", "4a", 0, 0, 0], ["Mo", "4b", 0.5, 0.5, 0.5], ["Cl", "24e", 0.261, 0, 0]], "relaxed_in": "r²SCAN+U+rVV10 (U = 2.7 eV on Mo)", "starting_structure": "a guess, made by putting other elements into another crystal's structure, with its cell estimated from like compounds, by learned potentials and a fit to DFT's volumes"}, "values": {"magnetic_order": "antiferromagnetic", "kind_of_order_is_decided_in_this_method": true, "net_moment_μB_per_formula_unit": 0.0, "site_moments_μB": {"Mo": [2.17, -2.17]}, "with_spin_orbit": {"sizes_of_spin_moments_μB": {"Mo": 2.17}}, "without_it_on_the_same_k_points": {"sizes_of_spin_moments_μB": {"Mo": 2.17}}, "list_of_orders": [{"order": "the ground state's order (spins opposed in 2/3 of the Mo–Mo pairs at 7.35 Å)", "energy_meV_per_magnetic_atom": -2.5}, {"order": "spins opposed in half of the Mo–Mo pairs at 7.35 Å", "energy_meV_per_magnetic_atom": -2.0}, {"order": "parallel spins", "energy_meV_per_magnetic_atom": 0}, {"order": "no moments", "energy_meV_per_magnetic_atom": 3453}]}, "ground_state": {"method": "r²SCAN+U+rVV10", "program": "dft", "energy_above_hull_meV_per_atom": 0}, "notes_on_the_results": {"notes": ["By their coarse meshes of k-points, the list's energies can be several meV off.", "Spins are opposed in 2/3 of the Mo–Mo pairs at 7.35 Å and in none at 10.39 Å. The spins form alternating (100) layers, 5.2 Å apart. With its spins parallel, the net moment is 3.00 μB per formula unit, which counts the spin outside the spheres too.", "This is the lowest state found from four collinear starts. The list's distances and energies, per Mo, are from rougher runs with fewer k-points, on the structure relaxed from parallel spins. With the full k-points, and relaxed only where that promised a gain, this state lies 2.5 meV per Mo below parallel spins. Relaxing this order promised next to no gain, so its structure is the one to which the parallel start relaxed. In the list, the state at +3453 is a metal.", "The gap in r²SCAN+U+rVV10 may be too narrow, but a U on Mo or W can also open a gap in a crystal that is really a metal."]}}